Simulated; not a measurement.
{"film": "amorphous ZrSiO₄", "gas": "H₂", "bond": "Si–O", "reaction": "Si–O + H₂ → Si–H + H–O", "method": "Plane-wave PAW DFT in VASP 6.6.1, at Γ, in fixed periodic cells with one molecule and no spin. The learned potential PET-MAD, with D3(BJ), proposed paths from each bond's roomiest sides, chose the bonds that DFT repeats, and chose the optimiser's steps. r²SCAN+rVV10 converged every minimum and saddle on its own forces at 400 eV, and relaxed down both sides of each saddle. Vibrations, and the energies that an outcome or a doubt quotes, are also at those settings. The other energies are single points at those structures, at 600 eV and with harder PAW datasets for most non-metals, in r²SCAN+rVV10, r²SCAN, rev-vdW-DF2 and PBE0-D3(BJ), of which the last three may prefer other structures. The top and the products were also tried as a triplet and with opposed spins, in r²SCAN+rVV10.", "cells": "The film is modelled by 6 periodic cells, with no surface, which were chosen from 8 for a low energy, a wide gap and few dangling bonds. First the learned potential PET-MAD-S 1.6 quenched them from the melt at a median of about 70 K/ps, with springs to keep hot anions from pairing. r²SCAN, in an earlier build of our DFT code, then aged each by keeping whichever of over 100 local disturbances lowered it, and r²SCAN+rVV10 relaxed it to zero stress. This record uses 3 of them, with their atoms relaxed again in VASP.", "atoms_in_a_cell": {"O": 72, "Si": 18, "Zr": 18}, "check_against_measurements": "These reactions missed our check against the literature, which is thin, and covers only H₂O and H₂ at Si–O, Ge–O, Si–Si and Si–N. With zero-point energies, r²SCAN+rVV10's lowest energies of reaction were 0.5 to 1.6 eV under four measured enthalpies, in silica, a sodium silicate and amorphous silicon, with one sign right. That mean error of 1.1 eV, or 530% of their size, misses both our first mark of 35% and the looser 0.3 eV that replaced it. Looking afterwards, we found each measured value between our lowest and typical ones, so these quickly made cells' most strained bonds are probably weaker than those that such measurements see. Only two of three measured orders were right, as H₂ came out harder to free from silicon than from its nitride. Two barriers met their mark of 25% on average, which says little: H₂'s release from silicon was 36% too high, and SiO₂'s typical barrier for H₂O matched a value that a model only extrapolates from the growth of cracks.", "known_errors": "In 14 such reactions of small molecules, all four functionals put the top too low against CCSD(T), by 0.16 to 0.23 eV on average (12 to 18%). So their agreement doesn't bound the error, and a rate may be 10³ to 10⁴ times too high at 25 °C, though tunnelling would raise the true one. Their energies of reaction were 0.03 to 0.05 eV off (4 to 8%). At 26 bonds in films, none of them a sulphide or selenide, our second DFT code agreed in r²SCAN+rVV10 to about 0.01 eV (1 to 2%). So did a 2×2×2 mesh, but for In₂O₃ and silicon's Si–Si, where it was 0.05 to 0.08 eV higher (3 to 13%). The search can miss the molecule's lowest pose near a bond, which leaves a barrier too low. The rest is by the learned potential. In a cell twice as wide, tops moved by 0.05 eV on average (3%) and products by 0.08 eV (13%), mostly down. The choice of random bonds leaves a typical value unsure by about 0.2 eV (11% of a top, and 27% of an energy of reaction), and a lowest value depends on these cells' few most strained bonds. The search is less sure in a film with a metal. In three of six such cases, twice the effort found a top or products 0.3 to 0.4 eV lower (about half the lowest values' mean size). It moved medians by up to 0.4 eV (45% of their mean size) for H₂O, and by up to 1.9 eV (160%) for HBr in Al₂O₃, so a large molecule's typical values in a dense film mean little.", "definitions": "The molecule H–Y splits across one of the film's bonds M–X, to give M–Y and X–H. Here M is Si, X is O, and Y is the molecule's other H. In a silicate X may have no second Si, so that the reaction there cuts no bridge between two Si. Energies over the free gas include the strain of making room in a cell of fixed volume, which a surface would spare, and which can outweigh the bonds' own energies in a dense film or for a large molecule. The molecule reacts alone, inside the film. A second molecule, a surface, a charge or a radical can lower the barrier greatly. Other reactions, as where H goes to an atom that isn't bonded to M, weren't searched, and may be easier or end lower. These products too may lie lower once they have moved further apart. The top is the path's highest saddle, and the barrier counts from the lowest minimum found before it, which is usually the intact molecule near the bond or bound to M. Its way through the film to that minimum isn't included, and may be the slower step. The potential also proposed other forms of the molecule and of the products near the path's two ends, and the ways between those and the path weren't followed. The energy of reaction is that of the products' lowest form found. Where the film relaxed lower once the gas was taken away, energies count from that. Rates are for one bond, by harmonic transition-state theory, with no tunnelling or back reaction. Only the molecule, M, X and X's own H vibrate, none more softly than 60 cm⁻¹. A prefactor goes with the barrier as given, and so holds the zero-point term. The rate at 1 bar is the rate once there times the chance that a molecule is there, in equilibrium with an ideal gas, and free energies have each gas at 1 bar. The film needn't last at these temperatures.", "search": "The cells have 216 such bonds. The potential searched 24 at random, and 24 more whose tops or products were their cell's lowest in a quicker look at the rest. At the random ones it found a saddle at 20, products that didn't last at 3 and the molecule splitting at another bond first at 1. Those counts aren't DFT's.", "summary_eV": {"the lowest top over the free gas": {"r²SCAN+rVV10": 1.34, "r²SCAN": 1.46, "rev-vdW-DF2": 1.36, "PBE0-D3(BJ)": 1.28, "note": "M and X stay bonded."}, "the barrier at the bond with the lowest top": {"r²SCAN+rVV10": 1.36, "r²SCAN": 1.37, "rev-vdW-DF2": 1.35, "PBE0-D3(BJ)": 1.35, "note": "M and X stay bonded."}, "the lowest energy of reaction": {"r²SCAN+rVV10": 0.48, "r²SCAN": 0.6, "rev-vdW-DF2": 0.52, "PBE0-D3(BJ)": 0.37}, "a typical top over the free gas": {"r²SCAN+rVV10": 2.45, "r²SCAN": 2.58, "rev-vdW-DF2": 2.37, "PBE0-D3(BJ)": 2.43, "note": "It's over 3 bonds. M and X stay bonded at 1 of them."}, "a typical barrier": {"r²SCAN+rVV10": 2.35, "r²SCAN": 2.36, "rev-vdW-DF2": 2.18, "PBE0-D3(BJ)": 2.37, "note": "It's over 3 bonds. M and X stay bonded at 1 of them."}, "a typical energy of reaction": {"r²SCAN+rVV10": 1.84, "r²SCAN": 1.96, "rev-vdW-DF2": 1.83, "PBE0-D3(BJ)": 1.73, "note": "It's over 3 bonds. M and X stay bonded at 1 of them."}}, "methods_agree_on": {"the sign of the lowest energy of reaction": true, "the sign of a typical energy of reaction": true, "the order of the bonds' tops": true, "the order of their energies of reaction": false}, "bonds": [{"cell": 1, "atoms_M_and_X": [76, 52], "chosen_for": "a low top", "outcome": "The path has one saddle. With the rest of the film held, the reacting atoms have no unstable vibration at the top, so their softest stands in for it, and any rate is rougher. M and X stay bonded in the products.", "over_the_free_gas_and_the_bare_film_eV": {"before the top": {"r²SCAN+rVV10": -0.02, "r²SCAN": 0.09, "rev-vdW-DF2": 0.01, "PBE0-D3(BJ)": -0.06}, "top": {"r²SCAN+rVV10": 1.34, "r²SCAN": 1.46, "rev-vdW-DF2": 1.36, "PBE0-D3(BJ)": 1.28}, "products": {"r²SCAN+rVV10": 0.89, "r²SCAN": 1.02, "rev-vdW-DF2": 0.87, "PBE0-D3(BJ)": 0.89}}, "barrier_eV": {"r²SCAN+rVV10": 1.36, "r²SCAN": 1.37, "rev-vdW-DF2": 1.35, "PBE0-D3(BJ)": 1.35}, "r²SCAN+rVV10": {"zero-point_energies_to_add_eV": {"before the top": 0.09, "top": 0.21, "products": 0.25}, "bare_film": {"M's_neighbours_Å": "O 1.61, O 1.63, O 1.64, O 1.67", "X's_neighbours_Å": "Si 1.61, Zr 2.00", "angles_at_X_from_M_degrees": [126], "distances_Å": {"M–X": 1.61}, "Bader_charges": {"M": 3.23, "X": -1.47}, "gap_at_Γ_eV": {"r²SCAN+rVV10": 4.34, "PBE0-D3(BJ)": 6.26}}, "before the top": {"distances_Å": {"M–X": 1.61, "M–Y": 3.81, "Y–H": 0.75, "X–H": 2.25}, "Bader_charges": {"M": 3.23, "X": -1.47, "Y": -0.01, "H": 0.01}, "Y's_neighbours_Å": "H 0.75", "gap_at_Γ_eV": {"r²SCAN+rVV10": 4.33, "PBE0-D3(BJ)": 6.24}}, "top": {"distances_Å": {"M–X": 1.72, "M–Y": 2.16, "Y–H": 1.77, "X–H": 0.98}, "Bader_charges": {"M": 3.22, "X": -1.47, "Y": -0.52, "H": 0.69}, "other_bonds_changed": {"made": {"Zr–H(Y)": 1}}, "gap_at_Γ_eV": {"r²SCAN+rVV10": 3.63, "PBE0-D3(BJ)": 5.31}}, "products": {"distances_Å": {"M–X": 1.88, "M–Y": 1.51, "Y–H": 2.25, "X–H": 0.97}, "Bader_charges": {"M": 3.15, "X": -1.39, "Y": -0.68, "H": 0.65}, "Y's_neighbours_Å": "Si 1.51", "gap_at_Γ_eV": {"r²SCAN+rVV10": 4.35, "PBE0-D3(BJ)": 6.22}}, "atoms_about_M_at_the_top_Å": "Si(M) 0.00 0.00 0.00; O -1.17 -0.43 1.03; O 1.33 -0.04 0.96; O 0.26 -0.91 -1.35; O(X) -0.88 1.19 -0.86; H(Y) 0.63 1.99 0.53; H(H) -0.74 2.12 -0.58; O 0.59 -2.68 0.75; Si -2.69 -0.95 0.88; Zr 1.96 1.88 1.87; Zr -1.69 0.76 -2.81; O 0.42 2.37 3.00; O 0.08 3.81 -1.25; O 2.36 3.57 0.37; O -1.67 2.75 -2.87; Si 1.43 4.45 -0.63; Si -0.53 3.84 -2.78", "rates": {"25 °C": {"log10_prefactor_per_s": 9.8, "log10_rate_once_there_per_s": -13.2, "log10_rate_at_1_bar_per_s": -18.7, "its_range_over_the_methods": [-20.8, -17.7], "free_energy_of_reaction_eV": 1.44}, "400 °C": {"log10_prefactor_per_s": 10.4, "log10_rate_once_there_per_s": 0.2, "log10_rate_at_1_bar_per_s": -4.8, "its_range_over_the_methods": [-5.7, -4.3], "free_energy_of_reaction_eV": 1.91}, "900 °C": {"log10_prefactor_per_s": 10.5, "log10_rate_once_there_per_s": 4.7, "log10_rate_at_1_bar_per_s": 0.0, "its_range_over_the_methods": [-0.6, 0.2], "free_energy_of_reaction_eV": 2.54}}}}, {"cell": 1, "atoms_M_and_X": [78, 11], "chosen_for": "being typical", "outcome": "The path has one saddle. The barrier counts from another minimum of the molecule's, which lies 0.02 eV under the path's start. The molecule rests on another atom than M, and the barrier includes its move from there, where it may split more easily. M and X stay bonded in the products.", "over_the_free_gas_and_the_bare_film_eV": {"before the top": {"r²SCAN+rVV10": 0.12, "r²SCAN": 0.23, "rev-vdW-DF2": 0.23, "PBE0-D3(BJ)": 0.06}, "top": {"r²SCAN+rVV10": 2.5, "r²SCAN": 2.63, "rev-vdW-DF2": 2.42, "PBE0-D3(BJ)": 2.48}, "products": {"r²SCAN+rVV10": 1.81, "r²SCAN": 1.95, "rev-vdW-DF2": 1.72, "PBE0-D3(BJ)": 1.8}}, "barrier_eV": {"r²SCAN+rVV10": 2.38, "r²SCAN": 2.4, "rev-vdW-DF2": 2.19, "PBE0-D3(BJ)": 2.42}, "r²SCAN+rVV10": {"zero-point_energies_to_add_eV": {"before the top": 0.16, "top": 0.12, "products": 0.24}, "top's_imaginary_wavenumber_with_the_rest_of_the_film_held_per_cm": 1040, "bare_film": {"M's_neighbours_Å": "O 1.61, O 1.62, O 1.65, O 1.67", "X's_neighbours_Å": "Si 1.65, Zr 2.12, Zr 2.25", "angles_at_X_from_M_degrees": [98, 139], "distances_Å": {"M–X": 1.65}, "Bader_charges": {"M": 3.22, "X": -1.5}, "gap_at_Γ_eV": {"r²SCAN+rVV10": 4.34, "PBE0-D3(BJ)": 6.26}}, "before the top": {"distances_Å": {"M–X": 1.64, "M–Y": 3.39, "Y–H": 0.75, "X–H": 4.64}, "Bader_charges": {"M": 3.22, "X": -1.5, "Y": 0.0, "H": 0.01}, "Y's_neighbours_Å": "H 0.75, Zr 2.38", "gap_at_Γ_eV": {"r²SCAN+rVV10": 4.37, "PBE0-D3(BJ)": 6.31}}, "top": {"distances_Å": {"M–X": 1.94, "M–Y": 1.63, "Y–H": 1.02, "X–H": 1.21}, "Bader_charges": {"M": 3.18, "X": -1.38, "Y": -0.53, "H": 0.44}, "gap_at_Γ_eV": {"r²SCAN+rVV10": 4.19, "PBE0-D3(BJ)": 6.0}}, "products": {"distances_Å": {"M–X": 1.99, "M–Y": 1.53, "Y–H": 1.94, "X–H": 0.99}, "Bader_charges": {"M": 3.12, "X": -1.42, "Y": -0.68, "H": 0.65}, "Y's_neighbours_Å": "Si 1.53", "gap_at_Γ_eV": {"r²SCAN+rVV10": 4.05, "PBE0-D3(BJ)": 5.85}}, "atoms_about_M_at_the_top_Å": "Si(M) 0.00 0.00 0.00; O -1.45 -0.72 0.04; H(Y) 0.89 -0.88 1.04; O 0.27 1.23 1.08; O 0.49 0.88 -1.34; H(H) 1.02 -1.42 0.19; O(X) 0.82 -1.44 -1.01; Zr 1.44 2.55 -0.34; Zr 2.22 -0.11 -2.19; O 1.01 -3.11 1.54; Zr 0.62 -3.11 -2.22; O 1.96 -3.70 -0.82; O 2.23 -2.00 -3.08; O 3.71 -1.73 1.52; Zr 2.88 -3.46 0.99", "rates": {"25 °C": {"log10_prefactor_per_s": 13.3, "log10_rate_once_there_per_s": -26.9, "log10_rate_at_1_bar_per_s": -36.6, "its_range_over_the_methods": [-38.8, -35.3], "free_energy_of_reaction_eV": 2.36}, "400 °C": {"log10_prefactor_per_s": 12.9, "log10_rate_once_there_per_s": -4.9, "log10_rate_at_1_bar_per_s": -12.5, "its_range_over_the_methods": [-13.5, -11.9], "free_energy_of_reaction_eV": 2.85}, "900 °C": {"log10_prefactor_per_s": 12.7, "log10_rate_once_there_per_s": 2.5, "log10_rate_at_1_bar_per_s": -4.3, "its_range_over_the_methods": [-4.8, -4.0], "free_energy_of_reaction_eV": 3.5}}}}, {"cell": 1, "atoms_M_and_X": [78, 61], "chosen_for": "low products", "outcome": "The path has one saddle. The products' lowest form is 0.07 eV under the path's own end.", "over_the_free_gas_and_the_bare_film_eV": {"before the top": {"r²SCAN+rVV10": -0.09, "r²SCAN": 0.03, "rev-vdW-DF2": -0.04, "PBE0-D3(BJ)": -0.11}, "top": {"r²SCAN+rVV10": 1.72, "r²SCAN": 1.84, "rev-vdW-DF2": 1.7, "PBE0-D3(BJ)": 1.69}, "products": {"r²SCAN+rVV10": 0.48, "r²SCAN": 0.6, "rev-vdW-DF2": 0.52, "PBE0-D3(BJ)": 0.37}}, "barrier_eV": {"r²SCAN+rVV10": 1.81, "r²SCAN": 1.81, "rev-vdW-DF2": 1.73, "PBE0-D3(BJ)": 1.8}, "r²SCAN+rVV10": {"zero-point_energies_to_add_eV": {"before the top": 0.09, "top": 0.14, "products": 0.25}, "top's_imaginary_wavenumber_with_the_rest_of_the_film_held_per_cm": 517, "bare_film": {"M's_neighbours_Å": "O 1.61, O 1.62, O 1.65, O 1.67", "X's_neighbours_Å": "Si 1.67, Zr 2.15, Zr 2.21", "angles_at_X_from_M_degrees": [98, 105], "distances_Å": {"M–X": 1.67}, "Bader_charges": {"M": 3.22, "X": -1.48}, "gap_at_Γ_eV": {"r²SCAN+rVV10": 4.34, "PBE0-D3(BJ)": 6.26}}, "before the top": {"distances_Å": {"M–X": 1.67, "M–Y": 2.9, "Y–H": 0.75, "X–H": 2.94}, "Bader_charges": {"M": 3.22, "X": -1.48, "Y": -0.01, "H": 0.02}, "Y's_neighbours_Å": "H 0.75", "gap_at_Γ_eV": {"r²SCAN+rVV10": 4.34, "PBE0-D3(BJ)": 6.28}}, "top": {"distances_Å": {"M–X": 2.37, "M–Y": 1.76, "Y–H": 0.84, "X–H": 1.56}, "Bader_charges": {"M": 3.16, "X": -1.27, "Y": -0.28, "H": 0.24}, "gap_at_Γ_eV": {"r²SCAN+rVV10": 4.25, "PBE0-D3(BJ)": 6.15}}, "products": {"distances_Å": {"M–X": 2.76, "M–Y": 1.47, "Y–H": 2.76, "X–H": 0.98}, "Bader_charges": {"M": 3.08, "X": -1.32, "Y": -0.65, "H": 0.65}, "Y's_neighbours_Å": "Si 1.47", "gap_at_Γ_eV": {"r²SCAN+rVV10": 4.18, "PBE0-D3(BJ)": 6.06}}, "atoms_about_M_at_the_top_Å": "Si(M) 0.00 0.00 0.00; O 0.74 0.98 1.01; O -1.29 -0.81 0.49; O 0.82 -1.00 -0.98; H(Y) -1.22 1.00 -0.78; H(H) -0.55 1.21 -1.23; O(X) 0.93 1.39 -1.68; Zr 2.46 0.16 -2.11; Zr 1.72 2.73 -0.34; O 3.20 1.17 -0.49; O -0.13 3.55 -1.20; O -2.01 0.38 -3.18; O -4.05 0.44 -1.40; O 2.82 0.90 -3.89", "rates": {"25 °C": {"log10_prefactor_per_s": 11.5, "log10_rate_once_there_per_s": -19.1, "log10_rate_at_1_bar_per_s": -23.8, "its_range_over_the_methods": [-25.9, -23.3], "free_energy_of_reaction_eV": 1.03}, "400 °C": {"log10_prefactor_per_s": 11.6, "log10_rate_once_there_per_s": -2.0, "log10_rate_at_1_bar_per_s": -6.8, "its_range_over_the_methods": [-7.7, -6.6], "free_energy_of_reaction_eV": 1.51}, "900 °C": {"log10_prefactor_per_s": 11.5, "log10_rate_once_there_per_s": 3.8, "log10_rate_at_1_bar_per_s": -1.0, "its_range_over_the_methods": [-1.5, -0.9], "free_energy_of_reaction_eV": 2.16}}}}, {"cell": 1, "atoms_M_and_X": [80, 51], "chosen_for": "being typical", "outcome": "The path has 2 saddles.", "over_the_free_gas_and_the_bare_film_eV": {"before the top": {"r²SCAN+rVV10": 0.07, "r²SCAN": 0.19, "rev-vdW-DF2": 0.11, "PBE0-D3(BJ)": 0.05}, "top": {"r²SCAN+rVV10": 2.42, "r²SCAN": 2.55, "rev-vdW-DF2": 2.33, "PBE0-D3(BJ)": 2.38}, "products": {"r²SCAN+rVV10": 1.73, "r²SCAN": 1.82, "rev-vdW-DF2": 1.82, "PBE0-D3(BJ)": 1.5}}, "barrier_eV": {"r²SCAN+rVV10": 2.35, "r²SCAN": 2.36, "rev-vdW-DF2": 2.22, "PBE0-D3(BJ)": 2.33}, "r²SCAN+rVV10": {"zero-point_energies_to_add_eV": {"before the top": 0.1, "top": 0.14, "products": 0.25}, "top's_imaginary_wavenumber_with_the_rest_of_the_film_held_per_cm": 1092, "each_step's_start,_saddle_and_end_over_the_path's_start,_at_the_search's_settings,_eV": [[0.0, 2.34, 1.82], [1.82, 1.91, 1.72]], "bare_film": {"M's_neighbours_Å": "O 1.61, O 1.63, O 1.63, O 1.64", "X's_neighbours_Å": "Si 1.61, Si 1.64", "angles_at_X_from_M_degrees": [120], "distances_Å": {"M–X": 1.64}, "Bader_charges": {"M": 3.25, "X": -1.62}, "gap_at_Γ_eV": {"r²SCAN+rVV10": 4.34, "PBE0-D3(BJ)": 6.26}}, "before the top": {"distances_Å": {"M–X": 1.64, "M–Y": 3.22, "Y–H": 0.74, "X–H": 3.12}, "Bader_charges": {"M": 3.25, "X": -1.62, "Y": 0.04, "H": -0.04}, "Y's_neighbours_Å": "H 0.74", "gap_at_Γ_eV": {"r²SCAN+rVV10": 4.32, "PBE0-D3(BJ)": 6.25}}, "top": {"distances_Å": {"M–X": 1.82, "M–Y": 1.63, "Y–H": 1.21, "X–H": 1.12}, "Bader_charges": {"M": 3.19, "X": -1.53, "Y": -0.6, "H": 0.56}, "other_bonds_changed": {"made": {"O–Zr": 1}}, "gap_at_Γ_eV": {"r²SCAN+rVV10": 3.51, "PBE0-D3(BJ)": 5.23}}, "products": {"distances_Å": {"M–X": 2.94, "M–Y": 1.46, "Y–H": 2.75, "X–H": 0.96}, "Bader_charges": {"M": 3.1, "X": -1.45, "Y": -0.65, "H": 0.65}, "Y's_neighbours_Å": "Si 1.46", "other_bonds_changed": {"made": {"O–Zr": 4}, "parted": {"O–Zr": 3}}, "gap_at_Γ_eV": {"r²SCAN+rVV10": 4.35, "PBE0-D3(BJ)": 6.27}}, "atoms_about_M_at_the_top_Å": "Si(M) 0.00 0.00 0.00; H(Y) 0.46 0.31 -1.53; O -1.03 -1.20 -0.46; O -0.29 1.62 0.17; O 0.04 -0.33 1.65; O(X) 1.72 -0.58 -0.10; H(H) 1.48 -0.20 -1.12; Si -1.46 -1.51 -2.01; O 2.16 1.51 1.29; Si -1.07 -0.17 2.76; Si 2.92 0.14 0.79; O -2.16 -0.08 -2.43; O -0.15 -1.79 -2.92; O 1.58 -3.33 0.25; O 2.46 -0.38 -3.01; O 3.44 -0.25 2.27; O 4.14 0.21 -0.30; O 3.45 -2.28 -1.36", "rates": {"25 °C": {"log10_prefactor_per_s": 11.2, "log10_rate_once_there_per_s": -28.6, "log10_rate_at_1_bar_per_s": -35.6, "its_range_over_the_methods": [-37.8, -34.2], "free_energy_of_reaction_eV": 2.28}, "400 °C": {"log10_prefactor_per_s": 11.1, "log10_rate_once_there_per_s": -6.5, "log10_rate_at_1_bar_per_s": -12.2, "its_range_over_the_methods": [-13.2, -11.6], "free_energy_of_reaction_eV": 2.74}, "900 °C": {"log10_prefactor_per_s": 11.0, "log10_rate_once_there_per_s": 0.9, "log10_rate_at_1_bar_per_s": -4.2, "its_range_over_the_methods": [-4.8, -3.9], "free_energy_of_reaction_eV": 3.36}}}}, {"cell": 1, "atoms_M_and_X": [87, 43], "chosen_for": "being typical", "outcome": "The path has one saddle. The barrier counts from another minimum of the molecule's, which lies 0.17 eV under the path's start. The molecule rests on another atom than M, and the barrier includes its move from there, where it may split more easily.", "over_the_free_gas_and_the_bare_film_eV": {"before the top": {"r²SCAN+rVV10": 0.12, "r²SCAN": 0.23, "rev-vdW-DF2": 0.22, "PBE0-D3(BJ)": 0.06}, "top": {"r²SCAN+rVV10": 2.44, "r²SCAN": 2.56, "rev-vdW-DF2": 2.36, "PBE0-D3(BJ)": 2.42}, "products": {"r²SCAN+rVV10": 1.99, "r²SCAN": 2.1, "rev-vdW-DF2": 1.95, "PBE0-D3(BJ)": 1.89}}, "barrier_eV": {"r²SCAN+rVV10": 2.33, "r²SCAN": 2.33, "rev-vdW-DF2": 2.13, "PBE0-D3(BJ)": 2.36}, "r²SCAN+rVV10": {"zero-point_energies_to_add_eV": {"before the top": 0.16, "top": 0.15, "products": 0.26}, "top's_imaginary_wavenumber_with_the_rest_of_the_film_held_per_cm": 410, "bare_film": {"M's_neighbours_Å": "O 1.59, O 1.61, O 1.65, O 1.67", "X's_neighbours_Å": "Si 1.67, Zr 2.20, Zr 2.25", "angles_at_X_from_M_degrees": [126, 129], "distances_Å": {"M–X": 1.67}, "Bader_charges": {"M": 3.23, "X": -1.52}, "gap_at_Γ_eV": {"r²SCAN+rVV10": 4.34, "PBE0-D3(BJ)": 6.26}}, "before the top": {"distances_Å": {"M–X": 1.66, "M–Y": 3.27, "Y–H": 0.75, "X–H": 4.06}, "Bader_charges": {"M": 3.23, "X": -1.52, "Y": 0.02, "H": -0.01}, "Y's_neighbours_Å": "H 0.75, Zr 2.40", "gap_at_Γ_eV": {"r²SCAN+rVV10": 4.38, "PBE0-D3(BJ)": 6.31}}, "top": {"distances_Å": {"M–X": 2.6, "M–Y": 1.71, "Y–H": 0.84, "X–H": 1.47}, "Bader_charges": {"M": 3.16, "X": -1.28, "Y": -0.31, "H": 0.24}, "gap_at_Γ_eV": {"r²SCAN+rVV10": 4.26, "PBE0-D3(BJ)": 6.14}}, "products": {"distances_Å": {"M–X": 2.88, "M–Y": 1.49, "Y–H": 1.17, "X–H": 1.01}, "Bader_charges": {"M": 3.12, "X": -1.32, "Y": -0.65, "H": 0.58}, "Y's_neighbours_Å": "Si 1.49", "gap_at_Γ_eV": {"r²SCAN+rVV10": 4.21, "PBE0-D3(BJ)": 6.1}}, "atoms_about_M_at_the_top_Å": "Si(M) 0.00 0.00 0.00; O -0.92 0.98 0.82; O 1.45 0.42 -0.47; O -0.88 -0.74 -1.15; H(Y) 0.61 -0.49 1.52; H(H) 0.59 -1.26 1.19; O(X) 0.40 -2.53 0.47; O -0.49 0.10 3.36; O 3.03 -1.40 0.84; O -1.76 -1.91 2.45; Zr -0.96 -3.57 1.58; O 1.28 -3.40 -1.90; Zr 2.21 -3.45 0.17; Si -0.89 -1.50 3.73; O 0.35 -2.56 3.65; O 0.84 -4.72 1.64", "rates": {"25 °C": {"log10_prefactor_per_s": 12.7, "log10_rate_once_there_per_s": -26.7, "log10_rate_at_1_bar_per_s": -36.3, "its_range_over_the_methods": [-38.3, -34.8], "free_energy_of_reaction_eV": 2.56}, "400 °C": {"log10_prefactor_per_s": 12.6, "log10_rate_once_there_per_s": -4.8, "log10_rate_at_1_bar_per_s": -12.4, "its_range_over_the_methods": [-13.3, -11.7], "free_energy_of_reaction_eV": 3.06}, "900 °C": {"log10_prefactor_per_s": 12.5, "log10_rate_once_there_per_s": 2.5, "log10_rate_at_1_bar_per_s": -4.3, "its_range_over_the_methods": [-4.8, -3.9], "free_energy_of_reaction_eV": 3.74}}}}, {"cell": 3, "atoms_M_and_X": [81, 9], "chosen_for": "a low top", "outcome": "The path has 2 saddles. M and X stay bonded in the products.", "over_the_free_gas_and_the_bare_film_eV": {"before the top": {"r²SCAN+rVV10": 0.07, "r²SCAN": 0.18, "rev-vdW-DF2": 0.18, "PBE0-D3(BJ)": -0.03}, "top": {"r²SCAN+rVV10": 1.41, "r²SCAN": 1.55, "rev-vdW-DF2": 1.37, "PBE0-D3(BJ)": 1.44}, "products": {"r²SCAN+rVV10": 1.09, "r²SCAN": 1.22, "rev-vdW-DF2": 1.02, "PBE0-D3(BJ)": 1.08}}, "barrier_eV": {"r²SCAN+rVV10": 1.34, "r²SCAN": 1.38, "rev-vdW-DF2": 1.19, "PBE0-D3(BJ)": 1.47}, "r²SCAN+rVV10": {"zero-point_energies_to_add_eV": {"before the top": 0.13, "top": 0.21, "products": 0.26}, "top's_imaginary_wavenumber_with_the_rest_of_the_film_held_per_cm": 280, "each_step's_start,_saddle_and_end_over_the_path's_start,_at_the_search's_settings,_eV": [[0.0, 1.34, 1.16], [1.16, 1.2, 1.0]], "bare_film": {"M's_neighbours_Å": "O 1.59, O 1.62, O 1.65, O 1.68", "X's_neighbours_Å": "Si 1.59, Zr 2.05", "angles_at_X_from_M_degrees": [126], "distances_Å": {"M–X": 1.59}, "Bader_charges": {"M": 3.23, "X": -1.49}, "gap_at_Γ_eV": {"r²SCAN+rVV10": 4.37, "PBE0-D3(BJ)": 6.33}}, "before the top": {"distances_Å": {"M–X": 1.59, "M–Y": 5.12, "Y–H": 0.75, "X–H": 3.1}, "Bader_charges": {"M": 3.23, "X": -1.49, "Y": -0.02, "H": 0.03}, "Y's_neighbours_Å": "H 0.75", "gap_at_Γ_eV": {"r²SCAN+rVV10": 4.37, "PBE0-D3(BJ)": 6.32}}, "top": {"distances_Å": {"M–X": 1.65, "M–Y": 2.6, "Y–H": 1.55, "X–H": 0.99}, "Bader_charges": {"M": 3.23, "X": -1.47, "Y": -0.55, "H": 0.66}, "other_bonds_changed": {"made": {"Zr–H(Y)": 1}}, "gap_at_Γ_eV": {"r²SCAN+rVV10": 3.44, "PBE0-D3(BJ)": 5.19}}, "products": {"distances_Å": {"M–X": 1.73, "M–Y": 1.64, "Y–H": 2.31, "X–H": 0.99}, "Bader_charges": {"M": 3.19, "X": -1.46, "Y": -0.64, "H": 0.68}, "Y's_neighbours_Å": "Si 1.64, Zr 2.03", "other_bonds_changed": {"made": {"Zr–H(Y)": 1}}, "gap_at_Γ_eV": {"r²SCAN+rVV10": 3.91, "PBE0-D3(BJ)": 5.72}}, "atoms_about_M_at_the_top_Å": "Si(M) 0.00 0.00 0.00; O -0.90 1.08 -0.81; O 0.38 -1.05 -1.18; O 1.27 0.75 0.74; O(X) -0.85 -0.55 1.31; H(H) -1.70 -0.93 0.99; H(Y) -1.82 -1.83 -0.26; O 1.37 -1.84 1.45; Si -1.23 2.63 -0.33; Zr -1.20 -2.47 -1.96; O -1.87 -0.64 -2.81; Zr 0.08 -1.75 3.05; O 0.01 -3.61 -0.66; O -3.90 -0.74 -0.24; O -1.44 -0.76 3.79; O -3.58 0.71 1.95; Si -3.86 -2.38 -0.41; O -3.03 -3.18 -1.54; O -3.79 -3.13 1.08", "rates": {"25 °C": {"log10_prefactor_per_s": 11.1, "log10_rate_once_there_per_s": -11.5, "log10_rate_at_1_bar_per_s": -19.8, "its_range_over_the_methods": [-22.2, -19.2], "free_energy_of_reaction_eV": 1.65}, "400 °C": {"log10_prefactor_per_s": 11.6, "log10_rate_once_there_per_s": 1.6, "log10_rate_at_1_bar_per_s": -5.3, "its_range_over_the_methods": [-6.3, -5.0], "free_energy_of_reaction_eV": 2.16}, "900 °C": {"log10_prefactor_per_s": 11.6, "log10_rate_once_there_per_s": 5.9, "log10_rate_at_1_bar_per_s": -0.3, "its_range_over_the_methods": [-1.0, -0.2], "free_energy_of_reaction_eV": 2.84}}}}], "run_times": ["r²SCAN+rVV10 relaxation of the film alone, in VASP, 3 runs (108 atoms): 262 to 755 s each on 16 vCPUs (AMD EPYC, Intel Xeon).", "a search for the reaction's paths with the learned potential PET-MAD and D3(BJ), 3 runs (110 atoms): 5,255 to 6,881 s each on 8 vCPUs (Intel Xeon).", "r²SCAN+rVV10 search for the saddle and its two sides, in VASP, with the learned potential PET-MAD choosing the steps, 6 runs (110 atoms): 1,445 to 9,634 s each on 16 vCPUs (AMD EPYC, Intel Xeon).", "r²SCAN+rVV10 relaxation of the products, in VASP, with the learned potential PET-MAD choosing the steps, 6 runs (110 atoms): 284 to 489 s each on 16 vCPUs (AMD EPYC, Intel Xeon).", "single points in r²SCAN+rVV10, then rev-vdW-DF2, then r²SCAN, then PBE0-D3(BJ), in VASP, 21 runs (2 to 110 atoms): 162 to 5,305 s each on 16 vCPUs (AMD EPYC, Intel Xeon).", "r²SCAN+rVV10 vibrations of the reacting atoms, by finite differences, in VASP, 24 runs (108 to 110 atoms): 633 to 3,559 s each on 16 vCPUs (AMD EPYC, Intel Xeon).", "r²SCAN+rVV10 single points with no spin, opposed spins and as a triplet, in VASP, 12 runs (110 atoms): 585 to 2,665 s each on 16 vCPUs (AMD EPYC, Intel Xeon).", "r²SCAN+rVV10 relaxation of the film once the gas is taken out, in VASP, with the learned potential PET-MAD choosing the steps, 6 runs (108 atoms): 242 to 607 s each on 16 vCPUs (AMD EPYC, Intel Xeon).", "r²SCAN+rVV10 relaxation and vibrations of the free gas, in VASP (2 atoms): 198 s on 16 vCPUs (AMD EPYC)."]}